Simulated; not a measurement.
{"formula": "AgAuP3", "space_group": "C2/m", "property": "band gap's change with temperature", "method": {"name": "the non-adiabatic theory of Allen, Heine and Cardona, with r²SCAN's electrons and harmonic phonons from displaced atoms in a supercell, and a learned potential's thermal expansion", "program": "VASP 6.6.1, with our DFT code for the Born charges, the electronic permittivity and the expansion's effect on the gap; UPET 0.3.1 for the learned potentials; phonopy 4.13.0 to test the phonons; and our own scripts for the force constants, the longest polar waves, Fröhlich's estimate and the expansion", "known_error": "In our tests on tetrahedral group IV, III–V and II–VI semiconductors, 12 slopes near 300 K were typically 12% off measurement, mostly too gentle, and 15 zero-point shifts 40% off (most against the values in Miglio et al., arXiv:2011.12765), mostly too large in size, but other crystals may err far more: in LiH the method missed nearly all of the gap's measured fall from 0 to 300 K."}, "notes": ["Each shift, and each change of the cell, is from the static crystal, whose atoms are at rest. A band edge's shift is positive upward in energy. The edges' wave vectors are the ground state's, and a real or warm crystal may order its valleys otherwise. Excitons, spin–orbit coupling and the phonons' anharmonicity are left out.", "The thermal expansion is by the quasi-harmonic approximation to first order, in the learned potential PET-OMAD, on a structure that the potential relaxed and DFT didn't. Its strains are put on the cell that is given, and DFT gives their effect on the gap.", "Such potentials' expansions are typically 10 to 20% off measurement, and sometimes far more, and they often err on which axis expands more.", "The phonons were calculated in one supercell, of 80 atoms and with one wave vector for its electrons, and interpolated to a mesh of 14×14×16, with a correction for longer polar waves.", "With Au, spin–orbit coupling can change an edge and its shift.", "The real gap of some compounds of Ag widens with warming. If this is such a crystal, even the slope's sign may be wrong. After our tests, and with our DFT code, this method gave PbTe +0.03 meV/K in all and −0.08 at a fixed lattice, against a measured +0.3 to +0.5 (quoted in arXiv:1809.02643).", "Fröhlich's binding, αħω, is what the field of the polar phonons alone would give a carrier at its band edge, and is only for comparison. Its mass is the square of the mean of √m over directions and over the edge's bands, a polar phonon's energy from the edge.", "A band edge's k is in the reciprocal vectors of the cell that is given.", "The gap at 300 K is the ground state's gap without spin–orbit coupling plus the shift, so it has that gap's error."], "caution": "Some of these results are doubtful; see the notes after them.", "structure": {"cell": {"a": 5.829, "b": 14.81, "c": 4.727, "beta": 106.85}, "sites": [["Ag", "4e", 0.25, 0.25, 0], ["Au", "4h", 0, 0.1096, 0.5], ["P", "4i", 0.3171, 0, 0.0335], ["P", "8j", 0.1671, 0.3802, 0.681]], "relaxed_in": "r²SCAN", "starting_structure": "a calculated one, made by putting other elements into a structure from the Materials Project or the Crystallography Open Database and relaxing it with the learned potential PET-OMat"}, "values": {"slope_at_300_K_meV_per_K": 0.41, "zero_point_shift_meV": 19, "shift_at_300_K_meV": 124, "change_from_0_to_300_K_meV": 105, "band_gap_at_300_K_in_r²SCAN_eV": 0.35, "by_vibrations_at_a_fixed_lattice": {"slope_at_300_K_meV_per_K": 0.27, "zero_point_shift_meV": -7, "shift_at_300_K_meV": 68}, "by_thermal_expansion": {"slope_at_300_K_meV_per_K": 0.15, "zero_point_shift_meV": 26, "shift_at_300_K_meV": 57}, "valence_edge_at_a_fixed_lattice": {"at": "Γ", "slope_at_300_K_meV_per_K": -0.22, "zero_point_shift_meV": -5, "shift_at_300_K_meV": -63}, "conduction_edge_at_a_fixed_lattice": {"at": "the zone-boundary point k = (0, 0, 0.5)", "slope_at_300_K_meV_per_K": 0.05, "zero_point_shift_meV": -13, "shift_at_300_K_meV": 5}, "frohlich_coupling": {"hole": 0.29, "electron": 0.27}, "frohlich_binding_meV": {"hole": 2, "electron": 2}, "frohlich_mass_m_e": {"hole": 0.4, "electron": 0.35}, "mean_electronic_permittivity": 13.6, "mean_static_permittivity": 16.0, "mean_polar_phonon_meV": 8, "mean_phonon_meV": 28, "rms_displacement_along_one_axis_pm": {"P": {"0 K": 4.8, "300 K": 9.3}, "Ag": {"0 K": 4.8, "300 K": 14.0}, "Au": {"0 K": 3.8, "300 K": 11.1}}, "volume_change_in_a_learned_potential_percent": {"0 K": 0.48, "300 K": 1.19}, "axes_change_at_300_K_in_a_learned_potential_percent": {"a": -0.18, "b": 0.58, "c": 0.69}}, "ground_state": {"method": "r²SCAN", "program": "our DFT code", "energy_above_hull_meV_per_atom": 7, "band_gap_eV": 0.22, "band_gap_with_spin_orbit_eV": 0.19, "magnetic_order": "none"}, "notes_on_the_results": {"notes": ["By 300 K the gap moves by over half of itself, which is too much for a theory of second order.", "A second learned potential, PET-MAD, gives its own expansion, likewise of a structure that it relaxed, which moves the gap by +25 meV at 0 K and +53 meV at 300 K, with a slope of +0.137 meV/K.", "Halving that mesh moves the shifts at 0 and 300 K by 4 and 3 meV, and the slope by 0.01 meV/K.", "The gap is narrower than any on which the supercell's one wave vector has been tested, so that may screen the vibrations wrongly.", "In VASP's runs for the vibrations, the gap between the wave vectors of the ground state's edges is 0.24 eV before any shift.", "The remaining notes are on the crystal's structure and ground state.", "The crystal lies 7 meV per atom above another structure of this formula, one from our own calculations in space group C2/m too but with its atoms arranged differently.", "In r²SCAN, a gap as narrow as this crystal's is often half the real one, or less."]}, "run_times": {"this_property": ["Our DFT code, r²SCAN single point, 8 runs (10 atoms): from 10 s to 19 s (both of those: 240 k-points) on 4 vCPUs (AMD EPYC), summing to 1.7 min.", "Our DFT code, r²SCAN DFPT permittivity and Born charges with their ground state (10 atoms, 135 k-points, 189-point k-mesh for the density and further k-points of its own for the field's response): 1.9 min on 16 vCPUs (AMD EPYC).", "The learned potential PET-OMAD, relaxation, and quasi-harmonic phonons in supercells (10-atom unit cell): 1.8 min on 4 vCPUs (AMD EPYC).", "Our DFT code, r²SCAN single point with band energies, 7 runs (10 atoms, 135 k-points): from 7 s to 11 s (both of those: bands at 212 k-points) on 16 vCPUs (AMD EPYC), summing to 65 s.", "The learned potential PET-MAD, relaxation, and quasi-harmonic phonons in supercells (10-atom unit cell): 2.0 min on 4 vCPUs (Intel Xeon)."]}}